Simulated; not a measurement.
{"step": "CH3NC(CH3)NCHO* → CH3NC(CH3)NCO* + H*", "face": "Cu(111)", "about": "Part of a network of reactions for the thermal atomic layer deposition of Cu on itself. The slab was cut from the crystal at rev-vdW-DF2's lattice (a = 3.608 Å), and is 6.2 Å thick, with its lowest 50% of atoms held. In rev-vdW-DF2's tests of this slab with Cl, CO and an adatom, a finer k-mesh than the energies' moved an energy of adsorption by up to 0.02 eV (1.4%), a wider cell (where the site was the same) by 0.03 eV (2.2%), and more held layers by 0.04 eV (3.0%), where the percentages are of those energies' mean size.", "method": "Plane-wave PAW DFT in our DFT code. rev-vdW-DF2 made the structures and vibrations, from starts that learned potentials proposed, and r²SCAN+rVV10, optB88-vdW and RPBE are single points on those structures. optB88-vdW is close kin to rev-vdW-DF2, so their agreement shows little, and RPBE has no dispersion, so it binds large fragments too weakly. A star marks what is adsorbed. Each fragment is alone in its cell on a clean face, where a film that grows is crowded and rough. Energies are electronic, with no zero-point energy unless they say so. The slab is Cu64, with its lowest 32 atoms held, in a cell of 0.90 nm² by 25 Å, with a dipole correction. Its k-mesh is 2×2 shifted for structures and 4×4 shifted for energies, which are extrapolated from a Gaussian smearing of 0.2 eV. Each energy had a search for lower electronic states. rev-vdW-DF2's also tested for a magnet, and the other methods have spin only where it found one. Wavenumbers are with the slab held still, so by the reduced mass the stretch of a bond to one of its atoms is too low, by up to about half where that atom is much the lighter. Reactants and products are each at their lowest found, and apart, from runs that aren't among those timed here. Atoms count as bonded within 1.22 times the sum of their covalent radii plus 0.1 Å, and hollows of different stacking aren't told apart.", "search": "The learned potential PET-MAD began 18 scans and 40 guesses with the bonds half made, and refined the lowest, which it also tried at 24 other places. Another learned potential climbed from 32 copies of the lowest tops. DFT tried 3 of the lowest paths, and a lower one may exist. Moves between sites and conformers are taken to be faster than the step. One calculator jumped between all these structures, which is the likely cause of any warning on its trajectory's energy.", "known_errors": ["Against 15 barriers of small molecules on Ru, Rh, Ir and NiAl, derived from measurements (three are those of functionals that match molecular beams, one of them RPBE), the mean absolute error was 0.41 eV (46% of the mean size) in rev-vdW-DF2, 0.50 (55%) in r²SCAN+rVV10, 0.35 (39%) in optB88-vdW and 0.16 (18%) in RPBE. On average rev-vdW-DF2 put the 7 from the gas 0.56 eV (77%) too low, the 5 splittings on the surface 0.29 eV (31%) too low and the 3 recombinations 0.28 eV (22%) too high. In rev-vdW-DF2, 29 differences between them of over 0.2 eV (0.87 on average) were 58% off, and 86% had the right sign. So rev-vdW-DF2 missed our pass mark (0.2 eV and 25%, with differences under 50% off and 85% right in sign). RPBE met it. Trends between faces are barely tested. No measured case had a halogen, a precursor or a large ligand, or was on Mo or a silicide.", "A random 162 steps were searched again on PET-MAD alone, about three times as hard and from another seed. In rev-vdW-DF2 its top was over 0.1 eV lower (about 14% of a typical barrier) in 24, and that much higher in 11. Only 10 of the lower ones were converged saddles that lead to the products, and those were at most 0.5 eV lower.", "As a test of the program alone, VASP made r²SCAN+rVV10 single points on the same structures for 1099 steps of smaller fragments without spin. Its barriers differed from our DFT code's by a mean 0.004 eV (0.6% of their mean size), and by at most 0.03."], "outcome": "The top is a saddle that was converged on DFT's forces, with a negative curvature along its mode. DFT relaxations from its two sides gave the structures before and after it. Those could stop at 0.05 eV/Å, so either may be a shelf and no true minimum.", "top_above_the_reactants_eV": {"rev-vdW-DF2": 1.25, "r²SCAN+rVV10": 1.25, "optB88-vdW": 1.35, "RPBE": 1.33, "range": "0.10 eV, 8% of their mean size (0.10 eV without RPBE)"}, "reaction_energy_eV": {"rev-vdW-DF2": 0.73, "r²SCAN+rVV10": 0.66, "optB88-vdW": 0.81, "RPBE": 0.8, "range": "0.15 eV, 20% of their mean size (0.15 eV without RPBE)", "signs": "agree"}, "rates": {"about": "By transition-state theory, at kT/h over the highest in free energy of the top and the two sides, with no tunnelling, diffusion or count of equivalent paths. Where two fragments meet, a constant is per site, and is to be multiplied by both coverages. The adsorbate's atoms vibrate harmonically on a rigid slab, with imaginary modes and those under 50 cm⁻¹ raised to that, which understates the entropy of what is loosely bound.", "°C": [200, 300, 400], "forward": {"rev-vdW-DF2_zero_point_change_to_the_top_eV": -0.21, "rev-vdW-DF2_prefactor_over_the_top_at_300_°C_per_s": "2.4e+13", "log10_rate_constant_per_s": {"rev-vdW-DF2": [2.1, 4.2, 5.6], "r²SCAN+rVV10": [2.2, 4.2, 5.7], "optB88-vdW": [1.1, 3.3, 4.9], "RPBE": [1.3, 3.5, 5.1], "range": [1.1, 0.9, 0.8], "range_without_RPBE": [1.1, 0.9, 0.8]}}, "backward": {"rev-vdW-DF2_zero_point_change_to_the_top_eV": -0.03, "rev-vdW-DF2_prefactor_over_the_top_at_300_°C_per_s": "1.1e+13", "log10_rate_constant_per_s": {"rev-vdW-DF2": [7.8, 8.8, 9.4], "r²SCAN+rVV10": [7.1, 8.2, 8.9], "optB88-vdW": [7.6, 8.6, 9.3], "RPBE": [7.7, 8.6, 9.3], "range": [0.7, 0.6, 0.5], "range_without_RPBE": [0.7, 0.6, 0.5]}}}, "in_rev-vdW-DF2": {"apart": {"CH3NC(CH3)NCHO*": "N to 1 Cu (×2); O to 1 Cu", "CH3NC(CH3)NCO*": "N to 1 Cu; N to 2 Cu; C to 1 Cu", "H*": "H to 3 Cu"}, "along_the_path": {"before": {"eV_against_the_top_on_the_structures_mesh": -0.81, "parting_C12–H13_Å": 1.13, "bonded": "N to 1 Cu (×2)"}, "top": {"eV_against_the_top_on_the_structures_mesh": 0.0, "parting_C12–H13_Å": 1.7, "bonded": "N to 1 Cu; N to 2 Cu; C to 1 Cu; H to 2 Cu"}, "after": {"eV_against_the_top_on_the_structures_mesh": -0.34, "parting_C12–H13_Å": 2.61, "bonded": "N to 1 Cu; N to 2 Cu; C to 1 Cu; H to 3 Cu"}}, "at_the_top": {"bonds_to_the_slab_Å": {"N5–Cu(s)": [2.02], "N11–Cu(s)": [2.06, 2.23], "C12–Cu(s)": [2.1], "H13–Cu(s)": [1.62, 1.8]}, "own_bonds_Å": {"C1–N5": 1.46, "N5–C6": 1.3, "C6–C7": 1.5, "C6–N11": 1.39, "N11–C12": 1.37, "C12–O14": 1.21}, "bader_charge_e": -0.67, "bader_charges_e": {"C1": 0.33, "N5": -1.13, "C6": 1.0, "C7": 0.03, "N11": -1.13, "C12": 1.26, "O14": -1.09}, "work_function_eV": {"clean": 5.02, "with_it": 4.11}, "d_band_centre_of_the_bonded_atoms_when_clean_eV": -2.44, "largest_move_of_a_slab_atom_Å": 0.17, "wavenumbers_cm-1": "683i 50 70 79 97 109 112 136 195 213 248 281 363 423 531 541 573 672 725 824 945 1006 1024 1073 1116 1138 1265 1340 1355 1383 1405 1420 1436 1448 1564 1697 2911 2960 2978 2995 3028 3062", "structure_Å": "C1 0.00 0.00 3.04; H2 0.47 -0.59 3.85; H3 -0.65 0.77 3.49; H4 -0.64 -0.67 2.45; N5 0.99 0.60 2.15; C6 2.00 1.26 2.64; C7 2.24 1.47 4.10; H8 1.30 1.38 4.67; H9 2.96 0.73 4.48; H10 2.68 2.46 4.28; N11 2.86 1.82 1.70; C12 4.12 2.28 2.00; H13 4.24 3.75 1.16; O14 4.79 2.21 3.00; Cu(s) 0.81 0.43 0.14; Cu(s) 3.43 0.49 0.01; Cu(s) 2.09 2.70 0.00; Cu(s) 4.82 2.71 0.06; Cu(s) 3.45 4.91 0.02"}}, "run_times": ["a search for a fragment's poses with the learned potential PET-MAD (78 atoms): 984 s on 16 vCPUs (AMD EPYC).", "a search for a step's saddles with the learned potential PET-MAD (78 atoms): 1,560 s on 16 vCPUs (Intel Xeon).", "rev-vdW-DF2 search for a saddle and its ends in our DFT code, with the learned potential PET-MAD choosing the steps (78 atoms): 1,639 s on 16 vCPUs (Intel Xeon).", "rev-vdW-DF2 relaxation of a slab in our DFT code (64 atoms): 33 s on 16 vCPUs (AMD EPYC).", "rev-vdW-DF2 single point on a slab in our DFT code, with a search for lower electronic states, 3 runs (64 to 78 atoms): 22 to 513 s each on 16 vCPUs (AMD EPYC, Intel Xeon).", "r²SCAN+rVV10 single point on a slab in our DFT code, with a search for lower electronic states, 2 runs (64 to 78 atoms): 198 to 210 s each on 16 vCPUs (AMD EPYC).", "optB88-vdW single point on a slab in our DFT code, with a search for lower electronic states, 2 runs (64 to 78 atoms): 58 to 73 s each on 16 vCPUs (AMD EPYC, Intel Xeon).", "RPBE single point on a slab in our DFT code, with a search for lower electronic states, 2 runs (64 to 78 atoms): 50 to 63 s each on 16 vCPUs (AMD EPYC).", "searches for saddles and their ends with a learned potential, and not DFT (78 atoms): 28 s on one shared H100.", "rev-vdW-DF2 force constants of an adsorbate by finite differences in our DFT code, 3 runs (78 atoms): 398 to 832 s each on 16 vCPUs (AMD EPYC, Intel Xeon)."]}